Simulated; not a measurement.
{"formula": "BeGeN2", "space_group": "I-42d", "property": "infrared spectrum", "method": {"name": "r²SCAN, from the harmonic vibrations at Γ and the Born charges", "program": "dft", "known_error": "In our tests of r²SCAN on 200 measured infrared and Raman lines of 41 crystals, half of the frequencies were within 1.6% and nine in ten within 7%, soft ones worst, but no intensity was compared with a measurement."}, "notes": ["By symmetry, the optical modes are A1 + 3B1, seen in Raman spectra alone; 3B2 + 6E, seen in both Raman and infrared spectra; and 2A2, seen in neither.", "Only a few kinds of bond are examined in naming a mode's motion, so it may also stretch others.", "The lines are at their harmonic, transverse frequencies. Stability away from Γ wasn't calculated. Intensities are areas, averaged over directions and for a mole of the formula as it's written. A relative one has the largest as 100, and is null where symmetry forbids the line. Brackets give the direction of the field that is absorbed. Only the main shares of the kinetic energy are given.", "The remaining notes are on the crystal's structure and ground state.", "The gap in r²SCAN is typically 20 to 30% too narrow, by our tests."], "values": {"infrared_active_lines": 9, "strongest_line_cm-1": 687, "its_intensity_km_per_mol": 1303, "total_intensity_km_per_mol": 3880, "highest_polar_longitudinal_frequency_cm-1": 924, "lines": [{"frequency_cm-1": 268, "symmetry": "E (⊥ c)", "relative_intensity": 0, "raman_active": true, "kinetic_energy": "Ge 90%"}, {"frequency_cm-1": 324, "symmetry": "B1", "relative_intensity": null, "raman_active": true, "kinetic_energy": "Ge 88%"}, {"frequency_cm-1": 398, "symmetry": "B2 (∥ c)", "relative_intensity": 10, "raman_active": true, "kinetic_energy": "N 38%, Be 34%, Ge 28%"}, {"frequency_cm-1": 472, "symmetry": "E (⊥ c)", "relative_intensity": 22, "raman_active": true, "kinetic_energy": "N 62%, Ge 21%, Be 17%"}, {"frequency_cm-1": 608, "symmetry": "E (⊥ c)", "relative_intensity": 1, "raman_active": true, "kinetic_energy": "N 67%, Be 20%"}, {"frequency_cm-1": 626, "symmetry": "E (⊥ c)", "relative_intensity": 1, "raman_active": true, "kinetic_energy": "Be 93%", "motion": "stretches Be–N"}, {"frequency_cm-1": 630, "symmetry": "A2", "relative_intensity": null, "raman_active": false, "kinetic_energy": "N 100%", "motion": "stretches Be–N"}, {"frequency_cm-1": 666, "symmetry": "B2 (∥ c)", "relative_intensity": 62, "raman_active": true, "kinetic_energy": "Be 56%, N 44%", "motion": "stretches Be–N"}, {"frequency_cm-1": 670, "symmetry": "A1", "relative_intensity": null, "raman_active": true, "kinetic_energy": "N 100%", "motion": "stretches Ge–N"}, {"frequency_cm-1": 687, "symmetry": "E (⊥ c)", "relative_intensity": 100, "raman_active": true, "kinetic_energy": "N 50%, Be 48%", "motion": "stretches Be–N"}, {"frequency_cm-1": 692, "symmetry": "B1", "relative_intensity": null, "raman_active": true, "kinetic_energy": "Be 78%"}, {"frequency_cm-1": 741, "symmetry": "E (⊥ c)", "relative_intensity": 73, "raman_active": true, "kinetic_energy": "N 83%", "motion": "stretches Ge–N"}, {"frequency_cm-1": 744, "symmetry": "B1", "relative_intensity": null, "raman_active": true, "kinetic_energy": "N 84%", "motion": "stretches Be–N and Ge–N"}, {"frequency_cm-1": 772, "symmetry": "B2 (∥ c)", "relative_intensity": 29, "raman_active": true, "kinetic_energy": "N 93%", "motion": "stretches Ge–N"}, {"frequency_cm-1": 786, "symmetry": "A2", "relative_intensity": null, "raman_active": false, "kinetic_energy": "N 100%", "motion": "stretches Ge–N"}]}, "structure": {"cell": {"a": 4.177, "c": 8.429}, "sites": [["Be", "4a", 0, 0, 0], ["Ge", "4b", 0, 0, 0.5], ["N", "8d", 0.2321, 0.25, 0.125]], "relaxed_in": "r²SCAN", "starting_structure": "a calculated one from the Alexandria database"}, "ground_state": {"method": "r²SCAN", "program": "dft", "energy_above_hull_meV_per_atom": 0, "magnetic_order": "none"}, "notes_on_the_results": {"notes": ["The Born charges, as means over directions and each element's atoms, are 1.76 for Be, 3.10 for Ge and −2.43 for N."]}, "run_times": {"this_property": ["r²SCAN DFPT Γ-point phonons, permittivity and Born charges with their ground state (8 atoms, 128 k-points, further k-points of its own for the field's response): 21 s on 4 vCPUs (AMD EPYC)."]}}